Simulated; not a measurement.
{"material": "amorphous Al₈₀Y₂₀ oxide", "family": "silicate glasses and oxynitrides", "design": {"base": "Al", "second": "Y", "second_percent": 20, "third": null, "third_percent": 0, "fourth": null, "fourth_percent": 0, "nitrogen": 0}, "nominal_atomic_percent": {"Al": 32.0, "O": 60.0, "Y": 8.0}, "method": "One cell of this glass, which learned potentials quenched from the melt and DFT then relaxed. One cell's values scatter about the glass's. Springs kept the hot anions from pairing. So fast a quench leaves more disorder than a real glass has, and the composition may really crystallise or unmix. VASP then calculated the cells in r²SCAN+rVV10 at one k-point, without spin. A cell counts as relaxed if no force is over 0.15 eV/Å. A learned potential proposes how the ions follow a strain or a field, and directions in which it slides are pinned. That can leave one cell's modulus a fifth too high. The moduli are Voigt's averages, an upper bound. Neighbours are counted within 1.32 times the cation's usual distance to its three nearest anions, and their means are over the cations. The mean bond length averages each kind of bond's median. The formation energy is from the elements' crystals and molecules, whose runs had their own cutoff and k-meshes, with no correction. The electrons' responses are plain r²SCAN's. The spectrum is of independent electrons on a finer mesh, with the empty bands raised by HSE06's shift. Tauc's line is fitted where α is 30,000 to 200,000 per cm, and no gap is given where it ends well below the cells' lowest transitions. The index is at 633 nm, from ε∞ in a finite field, with that spectrum's dispersion.", "check_against_measurements": {"summary": "Against measurements on dense films and bulk glasses of oxides and oxynitrides, this method's mean error, and its root-mean-square error in a change, were: density 1% low and 5% (45 cases); Young's modulus 18% low and 21% (29 cases); index 1% high and 3% (34 cases); dielectric constant κ 3% low and 37% (76 cases); Tauc gap 13% low and 23% (31 cases, and 1 with no value). Over amorphous materials of all sorts, they were 1% high and 2% for 50 bond lengths, and 1% high and 13% for 53 coordination numbers. No formation energy or thermal conductivity was compared.", "properties": {"density": {"bar": "met", "least_change_taken_as_resolved": "12%"}, "Young's modulus": {"bar": "missed, with an error in a change of 21% (23% among films), against a bar of 11% and 64% for predicting no change", "least_change_taken_as_resolved": "26%"}, "refractive index": {"bar": "missed, with an error in a change of 4.1% among films, against a bar of 3.5% and 19% for predicting no change", "least_change_taken_as_resolved": "7%"}, "dielectric constant κ": {"bar": "missed, with an error in a change of 37% (45% among films), against a bar of 15% and 90% for predicting no change", "least_change_taken_as_resolved": "57%"}, "Tauc gap": {"bar": "missed, with an error in a change of 23%, against a bar of 9% and 39% for predicting no change", "least_change_taken_as_resolved": "26%"}, "mean bond length": {"bar": "missed, with an error in a change of 2.7% among films, against a bar of 2% and 22% for predicting no change", "least_change_taken_as_resolved": "4%"}, "mean coordination number": {"bar": "missed, with an error in a change of 13% (15% among films), against a bar of 10% and 69% for predicting no change", "least_change_taken_as_resolved": "17%"}}}, "atoms_in_the_cell": {"Al": 32, "O": 60, "Y": 8}, "density_g_per_cm3": 3.549, "youngs_modulus_gpa": 124.054, "mean_coordination": 4.75, "mean_bond_length_angstrom": 1.925, "formation_energy_ev_per_atom": -3.335, "static_dielectric_constant": 9.196, "refractive_index": 1.73, "tauc_gap_ev": 5.509, "bulk_modulus_gpa": 89.529, "shear_modulus_gpa": 48.876, "electronic_dielectric_constant": 2.94, "hse06_gap_between_levels_at_gamma_ev": 4.802, "failures": [], "structure_from_the_learned_potential": {"cubic_cell_side_angstrom": 10.578, "positions_angstrom": {"Al": [[6.474, 0.779, 9.16], [3.369, 0.831, 8.407], [4.521, 7.266, 7.6], [2.296, 0.679, 6.013], [1.279, 0.305, 3.614], [8.831, 9.584, 8.302], [3.237, 7.739, 0.079], [1.975, 6.002, 6.526], [10.081, 6.614, 1.6], [9.497, 10.403, 5.26], [9.286, 6.511, 4.1], [6.176, 3.469, 5.51], [2.601, 5.191, 2.1], [8.262, 6.69, 9.666], [1.541, 7.632, 3.897], [6.667, 2.278, 1.035], [2.435, 0.297, 0.831], [3.159, 5.235, 9.42], [3.717, 2.802, 0.286], [10.541, 9.197, 0.081], [6.659, 8.107, 3.419], [8.569, 2.123, 7.28], [3.982, 9.621, 3.818], [8.671, 3.858, 2.286], [7.725, 1.51, 3.749], [9.764, 5.258, 7.236], [2.968, 3.577, 6.548], [5.202, 9.439, 1.069], [0.678, 6.299, 9.635], [9.674, 0.952, 1.515], [0.782, 3.891, 0.713], [7.839, 9.251, 0.487]], "O": [[2.262, 9.225, 3.568], [8.009, 7.652, 4.46], [5.881, 6.598, 3.089], [9.696, 3.522, 7.427], [6.851, 2.332, 9.857], [2.552, 10.144, 7.48], [2.925, 4.87, 7.703], [4.43, 4.029, 9.819], [8.951, 5.572, 2.603], [8.378, 5.948, 8.034], [10.101, 0.451, 3.284], [4.376, 3.569, 5.523], [9.72, 5.978, 10.398], [1.264, 7.723, 10.561], [9.527, 5.479, 5.511], [4.936, 7.741, 0.68], [9.586, 1.409, 6.069], [7.919, 0.551, 8.079], [9.209, 9.15, 6.613], [7.847, 1.333, 1.994], [6.555, 5.134, 5.255], [4.708, 10.388, 2.472], [6.308, 10.238, 10.475], [2.96, 1.42, 10.037], [0.564, 6.334, 7.834], [9.021, 10.513, 0.178], [2.384, 3.415, 1.261], [2.403, 1.016, 2.419], [7.007, 2.892, 6.967], [4.087, 4.419, 2.834], [9.984, 2.867, 1.261], [3.252, 5.931, 0.598], [10.46, 9.338, 8.903], [5.369, 8.748, 4.496], [0.805, 5.304, 1.779], [7.778, 0.052, 4.756], [5.595, 5.896, 7.648], [3.475, 6.964, 6.21], [6.898, 8.937, 1.924], [3.86, 0.304, 5.114], [0.718, 0.001, 0.869], [7.081, 3.869, 1.607], [1.403, 4.699, 9.79], [0.802, 10.193, 5.407], [1.701, 4.466, 5.632], [5.094, 0.744, 8.079], [3.371, 9.528, 0.277], [2.675, 2.004, 7.219], [1.722, 1.812, 4.698], [4.945, 2.184, 1.327], [10.539, 7.418, 3.189], [7.946, 8.412, 9.334], [2.715, 6.518, 3.298], [3.369, 7.085, 8.962], [6.938, 5.789, 10.242], [9.329, 8.151, 0.937], [6.174, 2.14, 4.322], [5.76, 8.481, 7.171], [1.096, 7.246, 5.542], [8.781, 2.99, 3.835]], "Y": [[4.499, 5.801, 4.516], [7.211, 6.88, 6.41], [5.884, 10.34, 6.066], [6.436, 4.306, 8.758], [5.528, 5.653, 1.283], [0.913, 8.741, 7.092], [4.028, 2.182, 3.399], [10.526, 3.173, 5.151]]}}, "structure_relaxed_by_dft": {"cubic_cell_side_angstrom": 10.584, "positions_angstrom": {"Al": [[6.475, 0.777, 9.162], [3.372, 0.83, 8.414], [4.516, 7.286, 7.616], [2.297, 0.679, 6.02], [1.28, 0.318, 3.617], [8.839, 9.588, 8.312], [3.23, 7.737, 0.077], [1.982, 6.007, 6.533], [10.093, 6.624, 1.595], [9.503, 10.41, 5.272], [9.293, 6.512, 4.103], [6.175, 3.458, 5.523], [2.601, 5.197, 2.09], [8.263, 6.693, 9.664], [1.543, 7.64, 3.897], [6.669, 2.28, 1.041], [2.449, 0.293, 0.841], [3.159, 5.232, 9.417], [3.722, 2.801, 0.29], [10.551, 9.212, 0.088], [6.664, 8.108, 3.422], [8.578, 2.121, 7.297], [3.981, 9.628, 3.814], [8.677, 3.869, 2.285], [7.741, 1.51, 3.75], [9.772, 5.262, 7.239], [2.961, 3.573, 6.547], [5.208, 9.429, 1.058], [0.683, 6.316, 9.639], [9.68, 0.96, 1.508], [0.781, 3.893, 0.696], [7.849, 9.256, 0.491]], "O": [[2.256, 9.237, 3.571], [8.014, 7.65, 4.465], [5.884, 6.594, 3.1], [9.697, 3.526, 7.444], [6.845, 2.331, 9.868], [2.551, 10.149, 7.486], [2.933, 4.867, 7.701], [4.432, 4.028, 9.826], [8.959, 5.584, 2.6], [8.389, 5.962, 8.031], [10.113, 0.463, 3.268], [4.377, 3.552, 5.529], [9.728, 5.996, 10.4], [1.261, 7.729, 0.006], [9.544, 5.475, 5.51], [4.934, 7.733, 0.667], [9.585, 1.413, 6.075], [7.93, 0.551, 8.096], [9.221, 9.164, 6.623], [7.851, 1.335, 1.993], [6.544, 5.131, 5.287], [4.705, 10.372, 2.454], [6.313, 10.234, 10.473], [2.981, 1.41, 10.053], [0.566, 6.338, 7.835], [9.03, 10.52, 0.178], [2.382, 3.424, 1.247], [2.413, 1.018, 2.427], [7.013, 2.883, 6.978], [4.077, 4.419, 2.834], [9.98, 2.882, 1.251], [3.249, 5.93, 0.584], [10.467, 9.326, 8.914], [5.373, 8.758, 4.493], [0.806, 5.307, 1.765], [7.79, 0.051, 4.755], [5.602, 5.925, 7.693], [3.488, 6.961, 6.218], [6.899, 8.922, 1.916], [3.854, 0.304, 5.11], [0.727, 0.016, 0.861], [7.084, 3.869, 1.614], [1.398, 4.708, 9.785], [0.801, 10.215, 5.411], [1.705, 4.471, 5.628], [5.097, 0.742, 8.078], [3.368, 9.523, 0.272], [2.678, 2.002, 7.23], [1.727, 1.822, 4.71], [4.949, 2.19, 1.339], [10.548, 7.414, 3.191], [7.957, 8.416, 9.345], [2.714, 6.528, 3.286], [3.339, 7.091, 8.96], [6.954, 5.781, 10.256], [9.344, 8.166, 0.948], [6.188, 2.14, 4.326], [5.754, 8.501, 7.176], [1.107, 7.256, 5.545], [8.792, 2.993, 3.828]], "Y": [[4.495, 5.8, 4.514], [7.201, 6.886, 6.419], [5.884, 10.352, 6.061], [6.444, 4.309, 8.769], [5.535, 5.652, 1.284], [0.91, 8.749, 7.096], [4.029, 2.192, 3.414], [10.528, 3.179, 5.159]]}}, "run_times": ["melt and quench on the learned potential PET-MAD-S 1.6, 4 runs (100 atoms): 3,177 to 3,321 s each on 4 vCPUs (Intel Xeon).", "r²SCAN+rVV10 relaxation in VASP, 6 runs (100 atoms): 208 to 643 s each on 16 vCPUs (AMD EPYC, Intel Xeon).", "r²SCAN response to a field in VASP, 4 runs (100 atoms): 685 to 1,475 s each on 16 vCPUs (AMD EPYC, Intel Xeon).", "r²SCAN+rVV10 force constants in VASP, 4 runs (100 atoms): 391 to 611 s each on 16 vCPUs (AMD EPYC, Intel Xeon).", "r²SCAN+rVV10 elastic constants in VASP, 6 runs (100 atoms): 559 to 1,022 s each on 16 vCPUs (AMD EPYC, Intel Xeon).", "HSE06 levels in VASP, 4 runs (100 atoms): 124 to 219 s each on 16 vCPUs (AMD EPYC).", "r²SCAN optical spectrum in VASP, 4 runs (100 atoms): 407 to 568 s each on 16 vCPUs (AMD EPYC, Intel Xeon).", "melt and quench on the learned potential PET-MAD-S 1.6 (with VASP's single points, to correct its pressure), 2 runs (100 atoms): 5,497 to 6,257 s each on 4 vCPUs (AMD EPYC)."]}